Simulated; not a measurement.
{"formula": "Bi(HSeO3)(SeO3)", "space_group": "Cc", "property": "lattice thermal conductivity", "of": {"temperature_K": 300}, "method": {"name": "the phonons' Boltzmann equation with three-phonon, four-phonon and isotope scattering, and wave-like tunnelling between branches, on forces from r²SCAN+rVV10", "program": "The DFT code, phono3py 4.13 and FourPhonon 1.3, with our own scripts for the force constants", "known_error": "In our tests near 300 K, some in PBEsol, crystals that were too anharmonic for this method or had imaginary modes came out at 0.3 to 4 times the measured value."}, "notes": ["The crystal is taken as perfectly ordered, and any mixing of its elements on one kind of site, as in a solid solution, would usually lower the conductivity, and greatly if their masses differ widely.", "An element's sites are numbered in the order in which the structure lists them.", "Wavevectors q are in the reciprocal axes of the conventional cell.", "The vibrations are calculated without spin–orbit coupling, which can shift them with such heavy atoms.", "The remaining notes are on the crystal's structure and ground state.", "Without spin–orbit coupling, a wide gap in r²SCAN+rVV10 of an oxide of Bi is typically within about 10% of the measured edge of absorption.", "With spin–orbit coupling a gap in r²SCAN+rVV10 is usually too narrow, so it needn't be nearer the real one than the gap without."], "caution": "Some of these results are doubtful; see the notes after them.", "values": {"conductivity_W_per_m_K": null}, "structure": {"cell": {"a": 5.585, "b": 6.73, "c": 15.044, "beta": 90.17}, "sites": [["Bi", "4a", 0, 0.2058, 0], ["H", "4a", -0.0855, -0.1336, 0.7089], ["Se", "4a", 0.4789, 0.1176, 0.1334], ["Se", "4a", 0.4879, 0.2472, 0.8471], ["O", "4a", 0.2166, 0.153, 0.4047], ["O", "4a", 0.2423, 0.2562, 0.6289], ["O", "4a", 0.2517, 0.3504, 0.9012], ["O", "4a", 0.2737, 0.2976, 0.1124], ["O", "4a", 0.4689, 0.0258, 0.0249], ["O", "4a", 0.5017, 0.4244, 0.7607]], "relaxed_in": "r²SCAN+rVV10", "starting_structure": "a calculated one from the Materials Project"}, "ground_state": {"method": "r²SCAN+rVV10", "program": "dft", "energy_above_hull_meV_per_atom": 7, "magnetic_order": "none"}, "notes_on_the_results": {"notes": ["The conductivity isn't settled, since the calculation gives its phonons a mean width of 9.3% of their frequencies, which is too wide for the method, whose limit is 8%. That width may be the method's error, since the crystal has stiff bonds, with phonons up to 3186 cm⁻¹, and where such bonds swing, as in a molecular ion, this method can overstate four-phonon scattering. Without four-phonon scattering, whose calculated rates are unsure once they are so high, the mean width would be 4.9%. The fitted force constants give no imaginary phonon.", "Much of the heat would pass by tunnelling between modes, which this method overestimates in a crystal of weakly bound layers, chains or molecules. The solution itself came to 0.92 W/(m K), as a mean over directions. That and the figures below may be far off, and count as no values. In our tests, crystals that were too anharmonic mostly came out at 0.4 to 0.9 times their measured conductivities, but CuI at 4 times. The force constants were fitted to the forces in 142 randomly displaced supercells, with Born charges found by perturbation theory with r²SCAN.", "By direction, the solution came to 1.33 W/(m K) along a, 0.67 along b and 0.76 along c, and its principal values are 0.67, 0.69 and 1.40. The lowest lies along b. The lowest isn't settled, since much of it is tunnelling between modes, which this method overestimates across weakly bound layers or chains.", "The heat capacity is 2.09 MJ/(m³ K). In displacements as large as classical thermal motion's, the cubic forces are 17% of the harmonic ones. The strongest bonds set that figure, which says little of a loosely held atom. Over all the modes, most of which carry little heat, the phonons' widths are on average 9.3% of their frequencies, and would be 4.9% without four-phonon scattering. Four-phonon collisions make 33% of the scattering of those that carry the heat.", "Half of the heat is carried by phonons below 33 cm⁻¹, and nine tenths below 319, in a spectrum that reaches 3186 and whose widest gap runs from 1249 to 3112. Half is carried by free paths of over 5.2 nm, in modes that hold 1.0% of the heat capacity. Half is carried by phonons that are faster than 1.6 km/s, and half by those that live longer than 3.1 ps. These medians follow whichever modes still carry the heat, so more scattering can raise them.", "By frequency, in steps of 100 cm⁻¹ from zero, the shares of the heat are 79, 8, 3, 4, 2 and 2%, with 4% above 600. By branch, counted from the lowest at each wavevector, the first 6 carry 18, 21, 14, 9, 8 and 6%, and the other 54 together 24%.", "These are the 8 modes with the largest shares of the heat on this mesh of 378 wavevectors, each with its number of equivalent wavevectors, its frequency, speed and lifetime, and their joint share: branch 3 at q = (1/9, 0, 0), ×2, 25 cm⁻¹, 3.2 km/s, 12 ps, 3.7%; branch 3 at q = (1/9, 1/7, 0), ×4, 29 cm⁻¹, 2.7 km/s, 6.6 ps, 2.6%; branch 2 at q = (1/9, 1/7, 0), ×4, 20 cm⁻¹, 2.2 km/s, 10 ps, 2.6%; branch 2 at q = (1/9, 0, 0), ×2, 14 cm⁻¹, 2.2 km/s, 16 ps, 2.4%; branch 4 at q = (0, 0, 1/3), ×2, 24 cm⁻¹, 2.8 km/s, 7.1 ps, 2.0%; branch 2 at q = (0, 1/7, 0), ×2, 12 cm⁻¹, 1.9 km/s, 16 ps, 1.9%; branch 1 at q = (1/9, 0, 0), ×2, 11 cm⁻¹, 1.9 km/s, 16 ps, 1.6%; branch 2 at q = (0, 0, 1/3), ×2, 15 cm⁻¹, 1.8 km/s, 13 ps, 1.6%. The modes nearest Γ also stand for the longer waves that the mesh misses, so their shares, and those of the lowest frequencies, depend on the mesh. The four-phonon rates are sampled at random, so the lifetime and share of a mode that is scattered mostly that way can be far off.", "It would be 31% higher without four-phonon scattering, the same with one isotope of each element, and the same by relaxation times, which treat every collision as resisting the flow. Tunnelling between modes gives 51% of it, or 0.47 W/(m K), which is left out of the shares of the heat above. Our own correction for the longest sound waves, which phono3py's mesh samples poorly, gives 7% of the conductivity. In grains of 100 nm, whose walls scatter every phonon, it is 0.88 W/(m K), or 96% as much. That includes 0.47 W/(m K) of tunnelling, which was calculated again with the walls' scattering added to the modes' widths. Of the heat in those grains, tunnelling aside, half is carried below 37 cm⁻¹ and nine tenths below 342, and the lowest three branches carry 49%. Tunnelling isn't calculated again for the mean values without four-phonon scattering and with one isotope of each element, but is held at 0.47 W/(m K).", "By the fitted force constants, the lowest optical mode at Γ is 23 cm⁻¹, moving the atoms mostly along b, with 55% of its kinetic energy on Bi, 27% on Se (19% on Se1) and 18% on O; and the lowest mode of the waves that double the cell, at q = (0, 0, 1/2), is 14 cm⁻¹, moving the atoms mostly along b, with 48% of its kinetic energy on Bi, 32% on Se (18% on Se1 and 14% on Se2) and 20% on O. Under 40 cm⁻¹ the fit can be off by tens of cm⁻¹, and can hide a weak instability. A mode can be low because its atoms are heavy, so these shares needn't show which atom is held most loosely.", "At 300 K its phonons are strongly damped. Heat then also shifts their frequencies, which is left out, and can change the value by a third or more. The widths and the four-phonon share may be too high, and the conductivity too low, since the crystal has stiff bonds, with phonons up to 3186 cm⁻¹, and where such bonds swing, as in a molecular ion, this method can overstate four-phonon scattering. Hydrogen's zero-point motion is large, and its effect on the force constants is left out. In our test, r²SCAN gave LiH 1.5 times its measured conductivity, and NaH 3 times a pressed pellet's.", "In its harmonic spectrum, by frozen waves, a mode at Γ or on the zone's boundary is too soft, beside the calculation's noise, to be sure of its frequency or that it's real."]}, "run_times": {"this_property": ["Drawing of randomly displaced supercells: 2 s on 4 vCPUs (AMD EPYC).", "r²SCAN+rVV10 single point, 132 runs: from 6 s (60 atoms, 4 k-points) to 31 s (100 atoms, 4 k-points) on 16 vCPUs, summing to 25 min.", "r²SCAN+rVV10 single point, 14 runs (60 atoms, 3 k-points): 18 to 21 s each on 4 vCPUs (AMD EPYC), summing to 4.5 min.", "r²SCAN DFPT permittivity and Born charges with their ground state (20 atoms, 32 k-points, further k-points of its own for the field's response): 27 s on 16 vCPUs (AMD EPYC).", "phono3py and FourPhonon, phonon Boltzmann transport with three-phonon scattering and randomly sampled four-phonon processes, after a fit of force constants to given forces (20 atoms, 378 three-phonon q-points): 14 min on 16 vCPUs (AMD EPYC).", "Together these used 11 vCPU-hours."]}}